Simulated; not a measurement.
{"formula": "Ti13Si3", "space_group": "Pmm2", "property": "relaxed structure and formation energy", "method": {"name": "r²SCAN", "program": "dft", "known_error": "On alloys and other crystals with few anions or none in our tests, it missed measured formation enthalpies by 0.05 eV per atom and volumes by 1.5% on average. Its competing phases and elements may have used one too. Put on one zero, their energies agreed within 0.13 meV per atom in nine of ten, but about one magnetic run in fifty ended in another state."}, "notes": ["A learned potential took the relaxation's first steps, and DFT finished it. No distortion of lower symmetry was looked for, except any that an order of spins or orbitals brings, so the crystal may be unstable against one.", "The hull is built from a list of measured and predicted phases of these elements, in the same method. Most of those were relaxed by a learned potential and then loosely by DFT, which in a few left the potential's cell as it was.", "In our tests the cohesive energies of 22 transition metals missed by 0.4 eV per atom on average, and a compound carries its elements' errors in proportion.", "The states at the Fermi level are averaged over about 0.1 eV.", "A label such as Ti1 counts that element's sites, in the structure's order.", "The formation energy is relative to ω-Ti (lower in r²SCAN than its usual form) and diamond Si.", "Our list of phases has no other structure of this formula, so none was compared.", "r²SCAN can give a metal moments that are too large, or that the real one lacks, and can choose the wrong order."], "caution": "Some of these results are doubtful; see the notes after them.", "values": {"formation_energy_eV_per_atom": -0.325, "energy_above_hull_meV_per_atom": 77, "cohesive_energy_eV_per_atom": 5.01, "band_gap_eV": 0.0, "states_at_fermi_level_per_eV_per_atom": 0.68, "unenhanced_sommerfeld_coefficient_mJ_per_K2_per_mol_of_atoms": 1.59, "density_g_per_cm3": 4.59, "volume_Å3_per_atom": 15.99, "magnetic_order": "ferrimagnetic", "kind_of_order_is_decided_in_this_method": false, "net_moment_μB_per_formula_unit": 0.2, "dimensions_of_bonding": 3, "is_polar": true, "nearest_neighbours_Å": {"Ti–Ti": 2.66, "Ti–Si": 2.7}, "neighbours": {"Ti1": "12 Ti at 2.76 to 3.01 Å [anticuboctahedron]", "Ti2": "10 Ti (8 at 2.77 to 2.82 and 2 at 3.45 Å) and 4 Si (2 at 2.88 and 2 at 3.01 Å)", "Ti3 and Ti8": "10 Ti at 2.76 to 3.18 Å and 2 Si at 2.77 to 2.85 Å [anticuboctahedron]", "Ti4": "12 Ti (10 at 2.74 to 2.93 and 2 at 3.45 Å) and 2 Si at 3.02 Å", "Ti5": "8 Ti (2 at 2.74, 2 at 2.80 and 4 at 2.81 Å) and 4 Si (2 at 2.83 and 2 at 3.01 Å) [anticuboctahedron]", "Ti6": "3 Si (1 at 2.70 and 2 at 2.73 Å) and 9 Ti at 2.79 to 3.21 Å", "Ti7": "9 Ti (8 at 2.66 to 2.88 and 1 at 3.34 Å) and 3 Si (2 at 2.71 and 1 at 2.80 Å)", "Ti9": "8 Ti (7 at 2.71 to 2.88 and 1 at 3.29 Å) and 4 Si (2 at 2.72, 1 at 2.74 and 1 at 2.85 Å)", "Si1 and Si3": "12 Ti at 2.70 to 3.02 Å [anticuboctahedron]", "Si2": "12 Ti at 2.73 to 3.01 Å [anticuboctahedron]"}, "shortest_distances_of_other_pairs_Å": {"Si–Si": 3.9}, "lowest_mixture_of_other_formulas": [{"formula": "Ti2Si", "space_group": "I4/mcm", "share_of_atoms": 0.562, "formation_energy_eV_per_atom": -0.714, "structure_is_by_analogy": true}, {"formula": "Ti", "share_of_atoms": 0.438}], "energy_above_that_mixture_meV_per_atom": 77}, "structure": {"cell": {"a": 4.514, "b": 6, "c": 9.447}, "sites": [["Ti", "1a", 0, 0, 0], ["Ti", "1a", 0, 0, 0.4707], ["Ti", "1b", 0, 0.5, -0.0226], ["Ti", "1c", 0.5, 0, 0.1948], ["Ti", "1d", 0.5, 0.5, 0.679], ["Ti", "2g", 0, 0.2324, 0.7273], ["Ti", "2g", 0, 0.2787, 0.237], ["Ti", "2h", 0.5, 0.2347, 0.9222], ["Ti", "2h", 0.5, 0.274, 0.4269], ["Si", "1b", 0, 0.5, 0.4977], ["Si", "1c", 0.5, 0, 0.6595], ["Si", "1d", 0.5, 0.5, 0.1616]], "relaxed_in": "r²SCAN", "before_relaxation": {"source": "a guess, made by putting other elements into another crystal's structure, and relaxing or resizing it with learned potentials", "space_group": "Pmm2", "cell": {"a": 4.602, "b": 5.717, "c": 9.716}, "sites": [["Ti", "1a", 0, 0, 0], ["Ti", "1a", 0, 0, 0.4998], ["Ti", "1b", 0, 0.5, 0.002], ["Ti", "1c", 0.5, 0, 0.1712], ["Ti", "1d", 0.5, 0.5, 0.6611], ["Ti", "2g", 0, 0.244, 0.7394], ["Ti", "2g", 0, 0.2629, 0.2502], ["Ti", "2h", 0.5, 0.2457, 0.9175], ["Ti", "2h", 0.5, 0.2615, 0.4233], ["Si", "1b", 0, 0.5, 0.4996], ["Si", "1c", 0.5, 0, 0.6676], ["Si", "1d", 0.5, 0.5, 0.165]]}}, "notes_on_the_results": {"notes": ["Another order lies about as low in the rougher runs, and the net moment is small, so the kind of order isn't decided."]}, "run_times": {"relaxation_and_ground_state": ["The learned potential PET-MAD, first guess at the structure, which DFT may not use (16 atoms): 19 s on 4 vCPUs (AMD EPYC).", "r²SCAN single point, 2 runs (16 atoms): 28 s (120 k-points, light settings) and 84 s (40 k-points, spin-polarised) on 4 vCPUs (AMD EPYC).", "r²SCAN single point, 14 runs (spin-polarised): from 24 s (16 atoms, 144 k-points, light settings) to 2.3 min (32 atoms, 168 k-points) on 16 vCPUs (AMD EPYC), summing to 17 min.", "r²SCAN relaxation, 2 runs (spin-polarised): 4.1 min (32 atoms, 72 k-points, 8 steps) and 4.7 min (16 atoms, 150 k-points, 16 steps) on 16 vCPUs (AMD EPYC).", "r²SCAN single point, 27 runs (spin-polarised, light settings): from 37 s (16 atoms, 120 k-points) to 11 min (32 atoms, 72 k-points) on 16 vCPUs (AMD EPYC), summing to 1.7 h.", "r²SCAN single point with band energies (16 atoms, 336 k-points, bands at 170 k-points, spin-polarised): 2.1 min on 16 vCPUs (AMD EPYC).", "Together these used 34 vCPU-hours."]}}